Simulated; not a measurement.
{"formula": "Sr4CaO5", "space_group": "I4/m", "property": "phonon spectrum", "method": {"name": "harmonic phonons by finite displacements in r²SCAN", "program": "The DFT code for the forces and phonopy 4.13 for the interpolation, with our own scripts for the force constants and sums", "known_error": "In our tests of r²SCAN on insulators without moments, the highest optical frequency at Γ, without any longitudinal shift, was typically 1.3% from the measured one (91 crystals) and the entropy at 298 K 1.2% (62), with nine in ten within about 6 and 4%, but one soft polar mode was 30% too low."}, "notes": ["The force constants are from frozen waves at 4 distinct wavevectors, on a superlattice that is at least 10 Å across.", "The LO–TO splitting is from Born charges and ε∞ found by perturbation theory with r²SCAN.", "The optical frequencies at Γ are without the shift of the longitudinal modes.", "The sums over the modes are given whether or not the crystal survives to each temperature, and leave out anharmonicity and thermal expansion.", "An instability between the calculated wavevectors could be missed, as could a weak one to a uniform strain.", "The Debye temperature is that of a Debye spectrum with the same mean frequency, and can lie far from the usual one, which rests on the sound waves.", "The dispersion's lines are in the reciprocal axes of the conventional cell, and run from Γ up to the wave that doubles the primitive cell. A point with * is interpolated, which is least sure for the lowest branches, and can make a real mode imaginary. At ζ = 0 the longitudinal modes have their shift for that direction.", "Wavevectors q are in the reciprocal axes of the conventional cell. After ≡ comes the shortest equivalent one.", "The remaining notes are on the crystal's structure and ground state.", "The gap in r²SCAN is typically 20 to 30% too narrow, by our tests."], "structure": {"cell": {"a": 8.044, "c": 5.101}, "sites": [["Sr", "8h", 0.2021, 0.3995, 0], ["Ca", "2a", 0, 0, 0], ["O", "2b", 0, 0, 0.5], ["O", "8h", 0.0952, 0.7102, 0]], "relaxed_in": "r²SCAN", "starting_structure": "a calculated one from the Alexandria database"}, "values": {"has_imaginary_modes": false, "highest_frequency_cm-1": 493, "optical_frequencies_at_gamma_cm-1": [130, 132, 138, 144, 144, 153, 157, 157, 185, 190, 210, 210, 211, 229, 229, 243, 289, 292, 292, 292, 295, 312, 312, 345, 373, 378, 378], "highest_longitudinal_frequency_at_gamma_cm-1": 493, "frequencies_at_zone_boundary_cm-1": {"q = (1/2, 1/2, 0)": [86, 92, 94, 97, 130, 130, 130, 137, 141, 154, 168, 177, 181, 210, 221, 224, 229, 241, 259, 265, 267, 279, 295, 308, 317, 340, 347, 366, 441, 474], "q = (1/2, 0, 1/2)": [101, 109, 112, 113, 114, 124, 127, 143, 155, 173, 177, 195, 209, 214, 230, 237, 245, 259, 260, 284, 302, 303, 303, 307, 307, 377, 395, 427, 450, 450], "q = (0, 0, 1) ≡ (1, 0, 0)": [102, 111, 115, 115, 117, 118, 118, 126, 141, 141, 163, 176, 179, 215, 215, 227, 227, 227, 243, 270, 273, 273, 277, 290, 290, 340, 391, 407, 430, 430]}, "dispersion_cm-1": {"(ζ, 0, 0)": {"ζ = 0": [0, 0, 0, 130, 132, 138, 144, 146, 153, 157, 157, 185, 190, 210, 211, 226, 229, 243, 289, 292, 292, 292, 295, 301, 312, 345, 371, 373, 378, 493], "ζ = 1/2*": [67, 68, 110, 116, 120, 125, 130, 138, 146, 153, 166, 169, 185, 217, 220, 221, 225, 237, 266, 268, 281, 281, 286, 307, 325, 327, 340, 383, 426, 480], "ζ = 1": [102, 111, 115, 115, 117, 118, 118, 126, 141, 141, 163, 176, 179, 215, 215, 227, 227, 227, 243, 270, 273, 273, 277, 290, 290, 340, 391, 407, 430, 430]}, "(ζ, ζ, 0)": {"ζ = 0": [0, 0, 0, 130, 132, 138, 144, 146, 153, 157, 157, 185, 190, 210, 211, 226, 229, 243, 289, 292, 292, 292, 295, 301, 312, 345, 371, 373, 378, 493], "ζ = 1/4*": [50, 52, 86, 116, 127, 129, 132, 141, 148, 158, 172, 174, 187, 216, 217, 224, 226, 242, 272, 276, 281, 290, 303, 304, 310, 338, 343, 378, 415, 486], "ζ = 1/2": [86, 92, 94, 97, 130, 130, 130, 137, 141, 154, 168, 177, 181, 210, 221, 224, 229, 241, 259, 265, 267, 279, 295, 308, 317, 340, 347, 366, 441, 474]}, "(0, 0, ζ)": {"ζ = 0": [0, 0, 0, 132, 138, 144, 144, 153, 157, 157, 161, 185, 190, 210, 210, 229, 229, 243, 259, 289, 292, 292, 295, 312, 312, 345, 373, 378, 378, 489], "ζ = 1/2*": [93, 93, 116, 119, 120, 120, 132, 138, 158, 158, 159, 207, 216, 231, 231, 238, 246, 246, 251, 292, 299, 299, 302, 310, 310, 387, 417, 428, 428, 442], "ζ = 1": [102, 111, 115, 115, 117, 118, 118, 126, 141, 141, 163, 176, 179, 215, 215, 227, 227, 227, 243, 270, 273, 273, 277, 290, 290, 340, 391, 407, 430, 430]}}, "density_of_states": {"bin_width_cm-1": 25, "percent_of_modes": [0, 0, 1, 4, 12, 12, 7, 6, 6, 11, 5, 10, 9, 2, 3, 3, 2, 4, 2, 1]}, "mean_frequency_cm-1": 233, "mean_frequency_by_element_cm-1": {"Sr": 149, "Ca": 205, "O": 306}, "debye_temperature_of_the_mean_frequency_K": 447, "widest_gap_cm-1": 0, "zero_point_energy_meV_per_atom": 43.4, "vibrational_free_energy_meV_per_atom": {"50 K": 43, "100 K": 41, "200 K": 28, "298 K": 6, "600 K": -104, "1000 K": -309}, "vibrational_entropy_J_per_K_mol_atoms": {"50 K": 1.5, "100 K": 6.8, "200 K": 17.8, "298 K": 26.2, "600 K": 42.5, "1000 K": 55.0}, "isochoric_heat_capacity_J_per_K_mol_atoms": {"50 K": 4.1, "100 K": 11.7, "200 K": 19.5, "298 K": 22.2, "600 K": 24.2, "1000 K": 24.7}, "isochoric_specific_heat_at_298_K_J_per_g_K": 0.471, "mean_on_site_force_constant_N_per_m": {"Sr": 131, "Ca": 111, "O": 95}, "rms_displacement_along_one_axis_at_298_K_Å": {"Sr": 0.075, "Ca": 0.083, "O": 0.088}, "rms_displacement_along_one_axis_at_0_K_Å": {"Sr": 0.038, "Ca": 0.048, "O": 0.062}, "rms_displacement_by_axis_at_298_K_Å": {"Sr": {"c": 0.074, "perpendicular to c": 0.076}, "Ca": {"c": 0.092, "perpendicular to c": 0.078}, "O": {"c": 0.091, "perpendicular to c": 0.087}}}, "ground_state": {"method": "r²SCAN", "program": "dft", "energy_above_hull_meV_per_atom": 20, "magnetic_order": "none"}, "notes_on_the_results": {"notes": ["The zone's boundary is listed only where a wave doubles the cell. The softest mode there has 96% of its kinetic energy on Sr, and moves the atoms mostly perpendicular to c. Sr moves furthest.", "The spectrum has no gap wider than 6 cm⁻¹."]}, "run_times": {"this_property": ["r²SCAN single point, 46 runs: from 11 s (10 atoms, 64 k-points) to 29 s (20 atoms, 32 k-points) on 4 vCPUs (AMD EPYC), summing to 17 min.", "r²SCAN DFPT permittivity and Born charges with their ground state (10 atoms, 48 k-points, further k-points of its own for the field's response): 18 s on 4 vCPUs (AMD EPYC).", "phonopy, phonon spectrum and thermal properties from given force constants (10 atoms): 4 s on 4 vCPUs (Intel Xeon).", "phonopy, phonon density of states from given force constants (10 atoms): 3 s on 4 vCPUs (Intel Xeon).", "phonopy, phonon dispersion from given force constants (10 atoms): 2 s on 4 vCPUs (Intel Xeon).", "Together these used 68 vCPU-minutes."]}}